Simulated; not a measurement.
{"formula": "TaMnCoAl", "space_group": "F-43m", "property": "refractive index and optical absorption", "method": {"name": "r²SCAN by independent particles, moved to HSE06's gap, without excitons, local fields, phonons or spin–orbit coupling", "program": "dft"}, "notes": ["The onsets share the error of HSE06's gap. In our tests on eight compounds of Cr, Fe, Co or Ni without moments, HSE06's gap was always wider than the measured one, by 0.5 to 2.3 eV, about as much as it lay above plain r²SCAN's.", "The remaining notes are on the crystal's structure and ground state.", "r²SCAN puts the magnetic metals Cr, Fe and Co too low in energy beside many of their compounds, so one that has been made can seem unstable, most of all where that element is among its competing phases.", "In an intermetallic compound, boride, carbide or silicide of a transition metal, the gap in r²SCAN can be too wide as well as too narrow."], "caution": "Some of these results are doubtful; see the notes after them.", "structure": {"cell": {"a": 5.898}, "sites": [["Ta", "4a", 0, 0, 0], ["Mn", "4c", 0.25, 0.25, 0.25], ["Co", "4d", 0.75, 0.75, 0.75], ["Al", "4b", 0.5, 0.5, 0.5]], "relaxed_in": "r²SCAN", "starting_structure": "a calculated one from the Open Quantum Materials Database"}, "values": {"refractive_index_at_long_wavelengths": 4.68, "electronic_permittivity": 21.9, "refractive_index_at_589_nm": 6.33, "abbe_number": null, "onset_of_direct_absorption_at_1_per_μm_eV": 1.58, "onset_above_band_gap_eV": 0.08, "onset_of_direct_absorption_at_10_per_μm_eV": 1.79, "direct_absorption_at_589_nm_per_μm": 22, "efficiency_of_an_ideal_solar_cell_0.5_μm_thick_by_direct_absorption_percent": 28.6}, "ground_state": {"method": "r²SCAN", "program": "dft", "energy_above_hull_meV_per_atom": 59, "magnetic_order": "none"}, "notes_on_the_results": {"notes": ["The shift to HSE06's gap, of 1.03 eV, is probably set by d or f levels. It would then be false for the other transitions, and this spectrum far from the real one.", "Every transition is moved up by 1.03 eV, which makes the least direct gap 1.58 eV, as in HSE06. The band gap in HSE06 is 1.49 eV, and without phonons nothing is absorbed between the two.", "The transition across r²SCAN's least direct gap, at Γ, is weak: its Kane energy 2|p|²/m is 0.44 eV, as a mean over polarisations. Several states lie at each end, and the Kane energy is summed over those at one end. The first transition at that point whose mean Kane energy is 1 eV or more lies 1.95 eV higher.", "Up to 9 eV, the mean ε₂, smoothed by 0.1 eV, has peaks of 29 at 3.0 eV, 30 at 4.3 eV and 7.6 at 8.4 eV.", "Light of 589 nm lies above the direct gap, so the index there is the real part of a complex one, which we haven't tested and which can change fast with the wavelength. The index doesn't rise from 656 nm to 486, where it is 5.87 and 5.56, so it has no Abbe number.", "Sunlight (AM1.5G) offers 29.2 mA/cm² above the band gap of 1.49 eV, of which a film 500 nm thick on a mirror, with no reflection at its front, absorbs 26.1 by direct transitions. With only the radiative loss of a perfect absorber with that gap, a film's efficiency would be 28.6%. That is as uncertain as the absorption near the edge.", "The shift exceeds the gap that it corrects, so the strength of the absorption near the edge is uncertain.", "Spin–orbit coupling, which is left out, narrows the least direct gap by 0.25 eV, and may move the onsets by as much."], "on_the_method": {"known_error": "In our test on pyrite, in which so large a shift was set by d levels, this method put the edge of absorption over 1 eV too high."}}, "run_times": {"this_property": ["HSE06 single point with band energies (4 atoms, 7×7×7 k-mesh, bands at 3 k-points): 11 s on 16 vCPUs (AMD EPYC).", "r²SCAN single point with independent-particle optics (4 atoms, 9×9×9 k-mesh, 52 bands, k·p interpolation between the k-points): 26 s on 4 vCPUs (AMD EPYC).", "r²SCAN single point with independent-particle optics (4 atoms, 9×9×9 k-mesh, 1 k-point for the optics, 21 empty bands): 9 s on 4 vCPUs (AMD EPYC).", "Together these used 5.3 vCPU-minutes."]}}